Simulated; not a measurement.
{"formula": "AgCrS2", "space_group": "R3m", "property": "effective masses", "method": {"name": "r²SCAN without spin–orbit coupling or phonons, as the bare bands' conductivity masses, averaged over each edge's carriers at 300 K", "program": "The DFT code and BoltzTraP2 26.3.1", "known_error": "We have no test on magnets, whose masses depend strongly on the functional."}, "notes": ["A carrier's mass is the harmonic mean over directions.", "The distance to the next band is the least at one k-point, among the states within 0.1 eV of the edge.", "Spin–orbit coupling splits a degenerate valence top, and can make the holes' density-of-states mass lighter.", "The moments are held in their order, which a real crystal may have lost at 300 K. Another order, even of nearly the same energy, can halve or double a heavy mass.", "The remaining notes are on the crystal's structure and ground state.", "A real form can lie above another if it is made at high pressure or temperature. DFT can also misrank two forms, as r²SCAN puts rutile above anatase, and hcp Co above bcc.", "r²SCAN can choose the wrong magnetic order, or give one to a crystal that really has none."], "caution": "The crystal's structure or ground state is in some doubt; see the notes after the results.", "structure": {"cell": {"a": 3.529, "c": 20.385}, "sites": [["Ag", "3a", 0, 0, 0], ["Cr", "3a", 0, 0, 0.1536], ["S", "3a", 0, 0, 0.4207], ["S", "3a", 0, 0, 0.8816]], "relaxed_in": "r²SCAN", "starting_structure": "a measured one from the Crystallography Open Database"}, "values": {"electron_mass_mₑ": 0.71, "electron_masses_by_direction_mₑ": {"in the ab plane": 0.62, "along c": 0.98}, "electron_density_of_states_mass_mₑ": 2.5, "effective_density_of_conduction_states_at_300_K_per_cm3": 9.9e+19, "distance_to_the_next_conduction_band_of_its_spin_eV": 0.45, "hole_mass_mₑ": 2.1, "hole_masses_by_direction_mₑ": {"in the ab plane": 2.6, "along c": 1.5}, "hole_density_of_states_mass_mₑ": 2.9, "effective_density_of_valence_states_at_300_K_per_cm3": 1.2e+20, "distance_to_the_next_valence_band_of_its_spin_eV": 0.0}, "ground_state": {"method": "r²SCAN", "program": "dft", "energy_above_hull_meV_per_atom": 13, "magnetic_order": "antiferromagnetic"}, "notes_on_the_results": {"notes": ["Two bands of one spin meet at the valence top.", "The magnetic cell is twice as large as the crystal's primitive cell. That folds the bands, so the next band can be the same one, brought from another wavevector.", "The remaining notes are on the crystal's structure and ground state.", "The crystal lies 13 meV per atom above another structure of this formula, one built by analogy with a form of AuCrS₂, in space group R-3m.", "Without a U, the gap in r²SCAN of a compound with moments on an open d shell can be several times too narrow."]}, "run_times": {"this_property": ["r²SCAN single point with band energies, 7 runs (8 atoms, 800 k-points, spin-polarised): from 17 s (bands at 1 k-point) to 62 s (bands at 217 k-points) on 16 vCPUs, summing to 4.4 min.", "BoltzTraP2, band interpolation and Boltzmann transport (8 atoms, 12 bands, 740 irreducible k-points): 32 s on 4 vCPUs (AMD EPYC).", "Together these used 72 vCPU-minutes."]}}